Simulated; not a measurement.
{"material": "amorphous Hf₇₃Al₂₇ oxide", "nominal_atomic_percent": {"Al": 9.42, "Hf": 25.48, "O": 65.1}, "how_its_cells_were_made": "The learned potential PET-MAD-S 1.6 cooled 6 melts of about 102 atoms (starting temperature 4000 to 4500 K) at 88 to 98 K/ps, with its pressure corrected to DFT's, to 45% of their starting temperature, and then to 300 K in a few ps. VASP, in r²SCAN+rVV10 without spin, then relaxed each glass's atoms and volume at 0 K. Springs kept the hot anions from pairing. So fast a quench leaves more disorder than a real glass has, and the composition may really crystallise or unmix.", "cell": "Number 5 of 6. One cell's values scatter about the glass's.", "atoms_in_the_cell": {"Al": 10, "Hf": 25, "O": 65}, "structure": {"method": "A learned potential's quench, last relaxed in r²SCAN+rVV10 by our DFT code.", "cubic_cell_side_angstrom": 10.682, "positions_angstrom": {"Al": [[6.22, 0.69, 6.22], [4.96, 4.46, 0.06], [5.86, 8.55, 2.54], [8.69, 8.71, 1.79], [8.51, 9.61, 4.82], [8.49, 3.51, 1.53], [6.22, 8.38, 5.76], [0.29, 6.73, 1.09], [3.09, 8.43, 1.67], [0.75, 3.98, 2.69]], "Hf": [[9.9, 9.26, 9.81], [5.95, 5.74, 8.28], [5.88, 2.87, 3.26], [7.76, 6.07, 3.75], [7.77, 3.24, 6.0], [0.26, 1.59, 5.0], [9.9, 4.59, 9.22], [2.82, 10.08, 9.43], [2.52, 6.78, 9.48], [8.55, 6.73, 6.95], [3.02, 3.09, 5.6], [2.93, 6.94, 6.29], [0.55, 8.99, 6.8], [9.22, 0.85, 2.54], [3.76, 9.87, 4.91], [4.67, 2.1, 8.64], [0.76, 7.5, 3.95], [7.96, 1.94, 9.19], [2.46, 1.03, 2.53], [7.75, 6.39, 0.29], [5.03, 0.61, 0.65], [4.31, 5.74, 3.2], [0.31, 4.78, 5.68], [0.56, 1.51, 8.25], [2.05, 3.81, 0.0]], "O": [[10.16, 8.88, 4.99], [9.09, 2.98, 7.89], [9.67, 10.14, 1.06], [1.13, 2.69, 6.68], [5.87, 9.73, 1.27], [4.29, 3.11, 7.04], [1.28, 3.29, 4.26], [5.72, 3.89, 9.16], [6.63, 7.43, 7.29], [3.41, 5.39, 0.01], [1.1, 5.09, 1.33], [0.24, 0.3, 6.55], [7.09, 4.89, 6.79], [7.79, 7.83, 5.04], [5.57, 9.23, 4.13], [3.15, 9.76, 2.87], [9.31, 0.52, 9.18], [3.89, 2.87, 10.43], [9.6, 8.33, 7.87], [2.87, 0.26, 0.59], [8.52, 3.43, 10.46], [1.62, 7.62, 2.08], [5.27, 4.34, 1.83], [0.46, 2.9, 9.74], [9.65, 3.17, 5.33], [3.94, 6.24, 8.04], [2.37, 4.93, 6.12], [2.87, 6.66, 4.22], [9.7, 5.83, 0.14], [9.85, 7.47, 2.41], [7.22, 9.96, 6.06], [8.05, 5.92, 8.92], [8.16, 9.8, 3.06], [4.55, 0.32, 6.36], [8.37, 8.28, 0.02], [0.85, 10.14, 8.83], [9.1, 0.75, 4.57], [2.23, 8.22, 7.94], [3.22, 8.39, 10.57], [9.12, 5.79, 5.21], [2.65, 1.13, 4.63], [0.61, 7.83, 10.33], [7.27, 7.53, 2.17], [4.66, 0.05, 9.29], [4.5, 7.47, 2.11], [10.06, 5.37, 7.43], [5.81, 6.32, 4.21], [5.89, 6.05, 10.35], [0.52, 0.75, 3.07], [7.27, 4.11, 4.17], [4.45, 8.24, 6.06], [0.43, 5.51, 3.74], [6.46, 1.91, 4.98], [4.56, 1.5, 2.44], [1.23, 5.26, 9.31], [0.82, 6.93, 6.02], [2.55, 1.34, 8.6], [7.95, 5.12, 1.91], [2.05, 8.91, 5.32], [6.71, 1.78, 7.54], [4.25, 3.84, 4.17], [1.95, 2.84, 1.78], [9.95, 2.98, 2.32], [6.32, 1.63, 10.27], [7.53, 2.11, 2.13]]}}, "density": {"method": "The volume that VASP's r²SCAN+rVV10 gave after the learned potential's quench.", "known_error": "It was 4% from the measured density (root mean square) in 45 oxide glasses and dense films.", "g_per_cm3": 7.86}, "thermal_conductivity": {"method": "Calculated by the harmonic theory of Allen and Feldman, in r²SCAN+rVV10 without spin, by our plane-wave PAW DFT code. That relaxed the cell's atoms again at its volume, to 0.003 eV/Å, and found its force constants by perturbation theory, at 500 eV and Γ. They were interpolated to 4×4×4 wavevectors, with the long-ranged forces of the Born charges. A mode's diffusivity sums its couplings to the others by the heat flux, and we gave that sum's delta function a Gaussian's standard deviation of 1.2 meV, which is four spacings of the lower half of the modes. The modes have Bose–Einstein statistics, and the structure is frozen at every temperature. Anharmonicity, the long free paths of sound waves, any electrons' heat and a film's interfaces are left out.", "known_error": "It usually reads low, and it failed its check on films. For about 55 bulk oxide glasses at room temperature, it gave a median 0.8 of the measured value, and 0.65 to 1.1 for eight in ten. About a quarter of those were measured as diffusivities, which we multiplied by our own heat capacities. For 19 oxide and nitride films the median was 0.8 too, but that range was 0.5 to 1.6, and it predicted the changes between one laboratory's films no better than assuming none. In–Zn and In–Ga–Zn oxides read 0.45 to 0.75, and no oxide of Hf or Zr could be checked. Other temperatures are nearly unchecked, and the cold values can be much lower still, as Si₃N₄'s was at 100 K.", "at_300_k_w_per_m_k": 0.832, "along_x_y_and_z_at_300_k_w_per_m_k": [0.884, 0.799, 0.813], "by_temperature_w_per_m_k": {"100 K": 0.378, "150 K": 0.538, "200 K": 0.665, "250 K": 0.761, "300 K": 0.832, "400 K": 0.923, "500 K": 0.975, "600 K": 1.01}}, "dielectric_response": {"method": "Perturbation theory in r²SCAN+rVV10 by our DFT code, on a shifted 2×2×2 mesh, with the ions' part from the harmonic modes at Γ. One soft mode can dominate that part in a cell.", "known_error": "These weren't themselves checked against measurements. In 356 oxide cells both constants were a median 2% above those of a method in VASP, whose static constant erred by about 25% against measured oxides. That one was 1.6 to 1.8 times too high for five of nine films with much La or Zr, and only 0.4 to 0.6 of the four highest measured constants, those of Nb₂O₅, SrTa₂O₆, LaLuO₃ and a bismuth borate.", "electronic_dielectric_constant": 3.9, "static_dielectric_constant": 15.0, "mean_born_charges_e": {"Al": 3.01, "Hf": 4.83, "O": -2.32}}, "run_times": ["r²SCAN+rVV10 relaxation, perturbation theory with a field and Allen–Feldman sums in our DFT code (100 atoms): 944 s on 16 vCPUs (AMD EPYC)."]}